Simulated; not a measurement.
{"step": "H2* → 2 H*", "covered_by": "Cl*, 6 in the cell, or 5.6 a nm²", "face": "RuAl(100)", "about": "Part of a network of reactions for the thermal atomic layer deposition of RuAl on itself. The slab was cut from the crystal at rev-vdW-DF2's lattice (a = 2.993 Å), and is 8.8 Å thick, with its lowest 57% of atoms held and Al outermost. In rev-vdW-DF2 it had the lowest surface energy of 8 endings of 5 low-index faces that aren't polar, each in its smallest cell, at chemical potentials midway between those of the film's equilibria with its two neighbouring solids. In rev-vdW-DF2's tests of this slab with Cl, CO and an adatom, a finer k-mesh than the energies' moved an energy of adsorption by up to 0.02 eV (0.9%), a wider cell (where the site was the same) by 0.02 eV (0.9%), and more held layers by 0.02 eV (1.2%), where the percentages are of those energies' mean size.", "method": "Plane-wave PAW DFT in our DFT code. rev-vdW-DF2 made the structures and vibrations, from starts that learned potentials proposed, and r²SCAN+rVV10, optB88-vdW and RPBE are single points on those structures. optB88-vdW is close kin to rev-vdW-DF2, so their agreement shows little. RPBE has no dispersion, so it binds large fragments too weakly, to the slab and to each other. A star marks what is adsorbed. Energies are electronic, with no zero-point energy unless they say so. PET-MAD ran with D3 dispersion. The slab is Al48Ru36, with its lowest 48 atoms held, in a cell of 1.07 nm² by 25 Å, with a dipole correction. Its k-mesh is 2×2 shifted for structures and 3×3 for energies, which are extrapolated from a Gaussian smearing of 0.2 eV. Each energy had a search for lower electronic states. rev-vdW-DF2's also tested for a magnet, and the other methods have spin only where it found one. In a bond or a structure the slab's atoms are marked (s) and the layer's (l), and z is from the slab's highest atom under the layer alone. Atoms count as bonded within 1.22 times the sum of their covalent radii plus 0.1 Å, and hollows of different stacking aren't told apart. Wavenumbers are with the slab held still, so by the reduced mass the stretch of a bond to one of its atoms is too low, by up to about half where that atom is much the lighter. The layer is held still too, so the stretch of a heavy atom's bond to one of its light atoms can be several times too low. The layer's copies are spectators, and whatever the equation names is added to them. Every structure has that same count, which stay whole on the slab but are arranged anew, and its energy is taken against the layer alone, as its own search arranged it, which needn't be the lowest way. What is added can squeeze the spectators into the rest of a small cell, which can cost more than on a wide face at this coverage. Only a metal atom that is added, bare or in a complex, may bond to spectators, and not if one of its ligands is their like. Any other bond to one counts as another species, and so as another step. Whether such a layer would form, or last at a process's temperature, isn't tested here. Each reactant and product is at its lowest found, in a cell of its own with the whole layer. But H2* was sought by landing the free molecule, so a lower form may lie behind a barrier. A path may pass through such a form, and the values still count from the given one.", "the_layer_alone_in_rev-vdW-DF2": {"copies_by_their_bonds": {"Cl to 1 Al": 3, "Cl to 2 Al": 3}}, "search": "The learned potential PET-MAD began 18 scans and 40 guesses with the bonds half made, tried tops in 112 further arrangements of the spectators, and refined the lowest. DFT tried 3 of its lowest paths, and a lower one may exist. Moves between sites, of the spectators too, are taken to be faster than the step.", "known_errors": ["Against 15 barriers of small molecules on Ru, Rh, Ir and NiAl, derived from measurements (three are those of functionals that match molecular beams, one of them RPBE), the mean absolute error was 0.41 eV (46% of the mean size) in rev-vdW-DF2, 0.50 (55%) in r²SCAN+rVV10, 0.35 (39%) in optB88-vdW and 0.16 (18%) in RPBE. On average rev-vdW-DF2 put the 7 from the gas 0.56 eV (77%) too low, the 5 splittings on the surface 0.29 eV (31%) too low and the 3 recombinations 0.28 eV (22%) too high. In rev-vdW-DF2, 29 differences between them of over 0.2 eV (0.87 on average) were 58% off, and 86% had the right sign. So rev-vdW-DF2 missed our pass mark (0.2 eV and 25%, with differences under 50% off and 85% right in sign). RPBE met it. Trends between faces are barely tested. No measured case had a halogen, a precursor or a large ligand, or was on Mo or a silicide.", "That check is of clean faces. Among spectators only two values were checked, water's binding among O on Ru and CO's barrier to burning among O on Rh (with 0.44 of a layer, against the measured 0.5), and the mean absolute error was 0.18 eV (20% of the mean size) in rev-vdW-DF2, 0.33 (37%) in r²SCAN+rVV10, 0.18 (21%) in optB88-vdW and 0.27 (30%) in RPBE. These are too few for a pass.", "A lower arrangement may exist. A fragment that is no step's reactant has seldom had such a start.", "Of 161 random states and tops on covered faces, a search twice as long from another seed found one lower by over 0.1 eV for 29 (18%), by 1.12 eV at most, and only a higher one for 25. It found one for 1 of the 2 that had none.", "In 14 random cases with no spin in the narrower cells, VASP's r²SCAN+rVV10 gave the saddles' heights over their two ends within 0.008 eV of this program's on average (1.0% of their mean size), and 0.04 eV at worst."], "outcome": "The top is a saddle that was converged on DFT's forces, with a negative curvature along its mode. DFT relaxations from its two sides gave the structures before and after it. Those could stop at 0.05 eV/Å, so either may be a shelf and no true minimum.", "top_above_the_reactants_eV": {"covered": {"rev-vdW-DF2": 1.02, "r²SCAN+rVV10": 1.06, "optB88-vdW": 1.08, "RPBE": 1.08, "range": "0.06 eV, 6% of their mean size (0.06 eV without RPBE)"}, "clean": {"rev-vdW-DF2": 0.86, "r²SCAN+rVV10": 0.84, "optB88-vdW": 0.91, "RPBE": 0.98}}, "top_above_the_free_molecule_eV": {"covered": {"rev-vdW-DF2": 0.83, "r²SCAN+rVV10": 0.79, "optB88-vdW": 0.88, "RPBE": 1.09, "range": "0.30 eV, 33% of their mean size (0.09 eV without RPBE)", "signs": "agree"}, "clean": {"rev-vdW-DF2": 0.81, "r²SCAN+rVV10": 0.8, "optB88-vdW": 0.86, "RPBE": 0.98}}, "top_above_the_products_eV": {"covered": {"rev-vdW-DF2": 1.51, "r²SCAN+rVV10": 1.78, "optB88-vdW": 1.45, "RPBE": 1.48, "range": "0.33 eV, 21% of their mean size (0.33 eV without RPBE)"}, "clean": {"rev-vdW-DF2": 1.19, "r²SCAN+rVV10": 1.0, "optB88-vdW": 1.35, "RPBE": 1.31}}, "reaction_energy_eV": {"covered": {"rev-vdW-DF2": -0.49, "r²SCAN+rVV10": -0.72, "optB88-vdW": -0.37, "RPBE": -0.4, "range": "0.35 eV, 71% of their mean size (0.35 eV without RPBE)", "signs": "agree"}, "clean": {"rev-vdW-DF2": -0.34, "r²SCAN+rVV10": -0.15, "optB88-vdW": -0.44, "RPBE": -0.33}}, "rise_of_the_top_from_the_clean_face_eV": {"rev-vdW-DF2": 0.02, "r²SCAN+rVV10": -0.01, "optB88-vdW": 0.02, "RPBE": 0.11, "range": "0.12 eV, of values near zero (0.03 eV without RPBE)", "signs": "too near zero to tell"}, "rates": {"about": "By transition-state theory, at kT/h over the highest in free energy of the top and the two sides, with no tunnelling, diffusion or count of equivalent paths. Where two fragments meet, a constant is per site, and is to be multiplied by both coverages. The adsorbate's atoms vibrate harmonically on a rigid slab, with imaginary modes and those under 50 cm⁻¹ raised to that, which understates the entropy of what is loosely bound. They leave out the layer's own vibrations and the entropy of its arrangements.", "°C": [200, 300, 400], "forward": {"rev-vdW-DF2_zero_point_change_to_the_top_eV": -0.07, "rev-vdW-DF2_prefactor_over_the_top_at_300_°C_per_s": "2.3e+12", "log10_rate_constant_per_s": {"rev-vdW-DF2": [2.3, 4.1, 5.3], "r²SCAN+rVV10": [1.9, 3.7, 4.9], "optB88-vdW": [1.7, 3.5, 4.8], "RPBE": [1.7, 3.5, 4.8], "range": [0.6, 0.6, 0.5], "range_without_RPBE": [0.6, 0.6, 0.5]}}, "backward": {"rev-vdW-DF2_zero_point_change_to_the_top_eV": -0.05, "rev-vdW-DF2_prefactor_over_the_top_at_300_°C_per_s": "5.8e+12", "log10_rate_constant_per_s": {"rev-vdW-DF2": [-2.9, -0.1, 1.8], "r²SCAN+rVV10": [-5.8, -2.5, -0.2], "optB88-vdW": [-2.2, 0.4, 2.3], "RPBE": [-2.5, 0.2, 2.1], "range": [3.6, 2.9, 2.5], "range_without_RPBE": [3.6, 2.9, 2.5]}}, "from_the_gas": {"about": "Of an ideal gas that is trapped at every collision, and then either leaves or takes this step, on 15 sites a nm². It assumes a free way to where the path begins, which may be a ready hole in the layer, so the real chance may be orders of magnitude lower.", "collisions_per_site_and_s_at_10_Pa": [57000.0, 52000.0, 48000.0], "log10_chance_per_collision_if_the_way_in_is_free": {"rev-vdW-DF2": [-10.7, -9.2, -8.1], "r²SCAN+rVV10": [-10.3, -8.8, -7.8], "optB88-vdW": [-11.3, -9.6, -8.5], "RPBE": [-13.6, -11.5, -10.1], "range": [3.3, 2.7, 2.3], "range_without_RPBE": [1.0, 0.8, 0.7]}}}, "in_rev-vdW-DF2": {"apart": {"H2*": "no bond to the slab", "H*": "H to 1 Ru"}, "along_the_path": {"before": {"eV_against_the_top_on_the_structures_mesh": -0.95, "parting_H1–H2_Å": 0.77, "bonded": "no bond to the slab"}, "top": {"eV_against_the_top_on_the_structures_mesh": 0.0, "parting_H1–H2_Å": 1.11, "bonded": "H to 1 Al (×2)"}, "after": {"eV_against_the_top_on_the_structures_mesh": -0.91, "parting_H1–H2_Å": 2.45, "bonded": "H to 1 Al; H to 1 Ru"}}, "at_the_top": {"bonds_to_the_slab_Å": {"H1–Al(s)": [1.72], "H2–Al(s)": [1.79]}, "bader_charge_e": -0.55, "bader_charges_e": {"H1": -0.43, "H2": -0.12}, "work_function_eV": {"the_layer_alone": 5.76, "with_it": 5.8}, "wavenumbers_cm-1": "1290i 482 639 865 1321 1539", "to_the_nearest_spectators_Å": ["H2–Cl(l) 3.05", "H1–Cl(l) 3.09", "H1–Cl(l) 3.73"], "structure_Å": "H1 0.00 0.00 1.39; H2 -0.82 -0.15 0.65; Al(s) 0.75 0.09 -0.16; Cl(l) -3.43 -0.58 2.17; Cl(l) -0.88 2.94 1.80; Cl(l) 3.15 -1.86 2.13"}}, "run_times": ["a search for a fragment's layers with the learned potential PET-MAD (104 atoms): 2,814 s on 16 vCPUs (AMD EPYC).", "anneals by molecular dynamics, and relaxations with a learned potential, and not DFT (90 atoms): 114 s on one shared H100.", "relaxations with a learned potential, and not DFT (90 atoms): 2 s on one shared H100.", "rev-vdW-DF2 relaxation of a slab in our DFT code, 5 runs (90 atoms): 58 to 66 s each on 16 vCPUs (AMD EPYC).", "rev-vdW-DF2 single point on a slab in our DFT code, with a search for lower electronic states, 3 runs (90 to 92 atoms): 25 to 366 s each on 16 vCPUs (AMD EPYC, Intel Xeon).", "a search for a fragment's poses with the learned potential PET-MAD (86 atoms): 145 s on 16 vCPUs (AMD EPYC).", "a search for a step's saddles with the learned potential PET-MAD, 2 runs (86 to 92 atoms): 714 to 1,419 s each on 16 vCPUs (AMD EPYC).", "a search for a fragment's poses among spectators with the learned potential PET-MAD (92 atoms): 161 s on 16 vCPUs (AMD EPYC).", "rev-vdW-DF2 search for a saddle and its ends in our DFT code, with the learned potential PET-MAD choosing the steps (92 atoms): 765 s on 16 vCPUs (AMD EPYC).", "r²SCAN+rVV10 single point on a slab in our DFT code, with a search for lower electronic states, 2 runs (90 to 92 atoms): 163 to 176 s each on 16 vCPUs (AMD EPYC, Intel Xeon).", "optB88-vdW single point on a slab in our DFT code, with a search for lower electronic states, 2 runs (90 to 92 atoms): 56 to 64 s each on 16 vCPUs (AMD EPYC, Intel Xeon).", "RPBE single point on a slab in our DFT code, with a search for lower electronic states, 2 runs (90 to 92 atoms): 26 to 41 s each on 16 vCPUs (AMD EPYC).", "rev-vdW-DF2 force constants of an adsorbate by finite differences in our DFT code (92 atoms): 294 s on 16 vCPUs (AMD EPYC)."]}